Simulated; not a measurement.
{"formula": "Mg2SnTa2O8", "space_group": "C2/c", "property": "spin–orbit splittings at the band edges", "method": {"name": "r²SCAN with spin–orbit coupling", "program": "dft", "known_error": "In our tests on 11 semiconductors with no atom heavier than tellurium, r²SCAN's split-off energies were typically 5% under the measured ones (in Carrier and Wei, arXiv:cond-mat/0403409), while its gaps are usually too narrow, and its spin splittings have had only one test against measurement (Sakano et al., arXiv:1205.3005)."}, "notes": ["The bands, and so the gap, were made self-consistent with spin–orbit coupling, with no atom moved.", "The crystal has an inversion, which with time reversal keeps every level twofold, so no band's spins are split.", "Coordinates of k are in the reciprocal axes of the conventional cell.", "The remaining notes are on the crystal's structure and ground state.", "In a wide-gap oxide of Ti, V, Nb, Ta, Mo or W, the gap in r²SCAN is typically 0 to 15% below the measured edge of absorption, by our tests."], "values": {"r²SCAN_gap_without_the_coupling_eV": 3.24, "r²SCAN_gap_with_the_coupling_eV": 3.15, "valence_top_at": "near k = (1, 0.28, −0.01)", "conduction_bottom_at": "zone-boundary point k = (0.5, 0.5, −0.5)", "valence_spin_splitting_meV": 0, "valence_spin_splitting_coefficient_α_eV_Å": 0, "conduction_spin_splitting_meV": 0, "conduction_spin_splitting_coefficient_α_eV_Å": 0}, "structure": {"cell": {"a": 20.743, "b": 5.974, "c": 5.256, "beta": 91.94}, "sites": [["Mg", "8f", 0.2303, 0.1411, 0.2442], ["Sn", "4e", 0, 0.1899, 0.25], ["Ta", "8f", 0.1273, 0.3301, 0.7302], ["O", "8f", 0.0694, 0.1166, 0.6172], ["O", "8f", 0.0852, 0.4151, 0.0371], ["O", "8f", 0.1916, 0.3894, 0.4487], ["O", "8f", 0.1964, 0.1459, 0.8789]], "relaxed_in": "r²SCAN", "starting_structure": "a calculated one from the Materials Project"}, "ground_state": {"method": "r²SCAN", "program": "dft", "energy_above_hull_meV_per_atom": 100, "magnetic_order": "none"}, "notes_on_the_results": {"notes": ["Without the coupling, neither edge is a threefold level that lies clear of the other bands, so no split-off energy is given."]}, "run_times": {"this_property": ["r²SCAN+SOC single point with band energies (26 atoms, 36 k-points, with a search for the band edges over many further k-points): 22 s on 16 vCPUs (AMD EPYC)."]}}